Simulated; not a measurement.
{"formula": "C9H19BN4O5", "space_group": "Cc", "property": "orbital make-up of the electronic states", "method": {"name": "r²SCAN+rVV10, with Löwdin's projections of the states", "program": "our DFT code", "known_error": "In our tests on 61 crystals, our DFT code and VASP agreed within 0.05 eV on a centre and 1 point on a share nine times in ten, but another choice of orbitals often changes a share by 10 to 60% of itself, and typically moves a centre by 0.1 eV, or by 0.3 for an early metal's d and 0.7 for a metal's p."}, "notes": ["Our DFT code projects the states on free atoms' orbitals, made orthogonal by Löwdin's method, and our own script averages over energy, so counts and shares are approximate.", "A shell's centre is the mean energy of the middle 80% of its filled states, over all its element's atoms, and its marks are the means around their 10% and 90% points. Its count includes its share of the bonds, so a formally empty shell has one too.", "What a shell has below the lowest energy that is counted, as in the 2s bands of N, O and F, is left out, so its count can be short.", "Energies are from the valence-band top, and states are counted down to −12 eV. A shell may have gaps between its marks, so its centre is a mean and needn't be a level. Weight in a distant band can pull a mark far out, and the centre too.", "The shares of the highest filled and the lowest empty state are means over any states that are degenerate with them. Those within 0.3 eV can differ, since a flatter band nearby can outweigh that state.", "The remaining notes are on the crystal's structure and ground state.", "In a crystal of molecules, the gap in r²SCAN+rVV10 was typically 35 to 45% narrower than by G₀W₀ in our tests."], "caution": "Some of these results are doubtful; see the notes after them.", "structure": {"cell": {"a": 8.326, "b": 14.86, "c": 9.477, "beta": 97.36}, "sites": [["C", "4a", 0, 0.0568, 0], ["C", "4a", 0.0441, 0.3482, 0.5963], ["C", "4a", 0.0574, 0.3756, 0.4434], ["C", "4a", 0.2082, 0.2164, 0.5699], ["C", "4a", 0.2223, 0.2436, 0.4169], ["C", "4a", 0.2428, 0.1594, 0.3309], ["C", "4a", 0.3361, 0.3562, 0.6534], ["C", "4a", 0.3514, 0.3843, 0.5011], ["C", "4a", 0.4064, 0.0729, 0.8851], ["H", "4a", 0.0119, 0.0362, 0.8918], ["H", "4a", 0.0346, 0.4078, 0.662], ["H", "4a", 0.0647, 0.2417, 0.9344], ["H", "4a", 0.1071, 0.0951, 0.0417], ["H", "4a", 0.1009, 0.1748, 0.5742], ["H", "4a", 0.1503, 0.1101, 0.3485], ["H", "4a", 0.2063, 0.3123, 0.9757], ["H", "4a", 0.1818, 0.2792, 0.7672], ["H", "4a", 0.2164, 0.4598, 0.0347], ["H", "4a", 0.2326, 0.1759, 0.2185], ["H", "4a", 0.3181, 0.1814, 0.6156], ["H", "4a", 0.3025, 0.1178, 0.88], ["H", "4a", 0.3222, 0.4153, 0.7194], ["H", "4a", 0.3621, 0.1307, 0.3648], ["H", "4a", 0.3896, 0.0166, 0.9558], ["H", "4a", 0.4178, 0.0467, 0.7797], ["H", "4a", 0.4411, 0.3166, 0.6965], ["H", "4a", 0.4398, 0.1958, 0.0991], ["H", "4a", 0.489, 0.5027, 0.5654], ["B", "4a", 0.2336, 0.378, 0.2132], ["O", "4a", 0.0885, 0.3197, 0.2163], ["O", "4a", 0.177, 0.2572, 0.9181], ["O", "4a", 0.2164, 0.46, 0.3001], ["O", "4a", 0.2518, 0.3996, 0.0708], ["O", "4a", 0.3804, 0.327, 0.273], ["N", "4a", 0.0733, 0.2927, 0.3602], ["N", "4a", 0.1912, 0.2982, 0.656], ["N", "4a", 0.2024, 0.4346, 0.4448], ["N", "4a", 0.3682, 0.3014, 0.4175]], "relaxed_in": "r²SCAN+rVV10", "starting_structure": "a measured one from the Crystallography Open Database"}, "values": {"filled_shells": {"C 2p": {"electrons_per_atom": 2.7, "centre_eV": -5.76, "lower_mark_eV": -8.9, "upper_mark_eV": -3.5}, "H 1s": {"electrons_per_atom": 0.6, "centre_eV": -5.95, "lower_mark_eV": -9.6, "upper_mark_eV": -4.1}, "B 2p": {"electrons_per_atom": 1.0, "centre_eV": -6.33, "lower_mark_eV": -8.7, "upper_mark_eV": -2.7}, "O 2p": {"electrons_per_atom": 4.7, "centre_eV": -4.04, "lower_mark_eV": -8.4, "upper_mark_eV": -1.1}, "N 2p": {"electrons_per_atom": 3.1, "centre_eV": -5.5, "lower_mark_eV": -9.8, "upper_mark_eV": -0.5}}, "shares_within_0.3_eV_of_the_valence_band_top_percent": {"N 2p": 50, "O 2p": 38, "C 2p": 4, "H 1s": 1, "B 2p": 1, "the rest": 6}, "shares_within_0.3_eV_of_the_conduction_band_bottom_percent": {"H 1s": 32, "C 2p": 13, "N 2p": 5, "O 2p": 3, "B 2p": 1, "the rest": 45}, "shares_of_the_highest_filled_state_percent": {"N 2p": 52, "O 2p": 36, "C 2p": 4, "B 2p": 1, "the rest": 6}, "shares_of_the_lowest_empty_state_percent": {"H 1s": 33, "C 2p": 13, "N 2p": 5, "O 2p": 3, "B 2p": 1, "the rest": 45}}, "ground_state": {"method": "r²SCAN+rVV10", "program": "our DFT code", "energy_above_hull_meV_per_atom": 266, "magnetic_order": "none"}, "notes_on_the_results": {"notes": ["The rest of the states lies in shells that aren't named, such as most elements' outer s, or in no orbital, as between the atoms. At the conduction-band bottom it is so large that the named shells are a poor description."]}, "run_times": {"this_property": ["Our DFT code, r²SCAN+rVV10 single point with density of states (76 atoms, 48 k-points, 384-point k-mesh for the density of states): 6.9 min on 16 vCPUs (Intel Xeon)."]}}